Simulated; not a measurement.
{"formula": "Cs3TlSe3", "space_group": "C2/m", "property": "refractive index and optical absorption", "method": {"name": "r²SCAN+rVV10 by independent particles, moved to HSE06's gap, without excitons, local fields, phonons or spin–orbit coupling", "program": "dft", "known_error": "In our tests on 54 crystals with direct gaps over 1.2 eV, it missed the refractive index measured below the gap by 3% on average, while Abbe numbers were about a quarter too high, and absorption near the edge was often only half the measured."}, "notes": ["If p, d or f levels of Tl form a band edge, spin–orbit coupling mixes them, which can shrink the spread between polarisations.", "The onsets share the error of HSE06's gap. In our tests on 150 semiconductors to which it gave 1 to 4 eV, HSE06 missed the measured gap by 0.3 eV on average, and was up to about 1 eV too narrow in ionic ones.", "The remaining notes are on the crystal's structure and ground state.", "The gap in r²SCAN+rVV10 is typically 20 to 30% too narrow, by our tests."], "caution": "Some of these results are doubtful; see the notes after them.", "structure": {"cell": {"a": 9.723, "b": 14.216, "c": 8.593, "beta": 102.34}, "sites": [["Cs", "4g", 0, 0.1699, 0], ["Cs", "4h", 0, 0.2453, 0.5], ["Cs", "4i", 0.3903, 0, 0.1509], ["Tl", "4i", 0.1757, 0, 0.6564], ["Se", "4i", 0.1052, 0, 0.3315], ["Se", "8j", 0.2009, 0.3476, 0.2142]], "relaxed_in": "r²SCAN+rVV10", "starting_structure": "a calculated one from the Open Quantum Materials Database"}, "values": {"refractive_index_at_long_wavelengths": 2.12, "electronic_permittivity": 4.51, "refractive_index_at_589_nm": 2.32, "refractive_index_at_589_nm_by_polarisation": {"at 37° from a": 2.19, "along b": 2.38, "at 50° from c": 2.4}, "birefringence_at_long_wavelengths": 0.141, "birefringence_at_589_nm": 0.203, "abbe_number": null, "onset_of_direct_absorption_at_1_per_μm_eV": 2.52, "onset_above_band_gap_eV": 0.1, "onset_of_direct_absorption_at_10_per_μm_eV": 2.82, "direct_absorption_at_589_nm_per_μm": 0, "efficiency_of_an_ideal_solar_cell_0.5_μm_thick_by_direct_absorption_percent": 11.6}, "ground_state": {"method": "r²SCAN+rVV10", "program": "dft", "energy_above_hull_meV_per_atom": 6, "magnetic_order": "none"}, "notes_on_the_results": {"notes": ["Every transition is moved up by 0.54 eV, which makes the least direct gap 2.48 eV, as in HSE06. The band gap in HSE06 is 2.42 eV, and without phonons nothing is absorbed between the two.", "The transition across r²SCAN+rVV10's least direct gap, at Γ, is allowed: its Kane energy 2|p|²/m is 1.09 eV, as a mean over polarisations. That is summed over the 2 transitions within about 0.03 eV of the lowest. Another strong transition lies only 0.08 eV higher, and isn't counted.", "Some polarisation reaches 1 per μm at 2.49 eV, and at 2.61 eV all of them do, a spread of 0.12 eV. The first polarisation lies at 30° from a and the last at 27° from c, 80° apart.", "Up to 9 eV, the mean ε₂, smoothed by 0.1 eV, has peaks of 3.9 at 3.1 eV, 5.0 at 4.2 eV, 5.6 at 4.8 eV and 4.9 at 6.6 eV.", "The mean index rises by 0.3407 from 656 to 486 nm, for an Abbe number of 3.9, which doesn't count, since the crystal absorbs at or near those wavelengths.", "Sunlight (AM1.5G) offers 7.2 mA/cm² above the band gap of 2.42 eV, of which a film 500 nm thick on a mirror, with no reflection at its front, absorbs 6.0 by direct transitions. With only the radiative loss of a perfect absorber with that gap, a film's efficiency would be 11.6%.", "Spin–orbit coupling, which is left out, narrows the least direct gap by 0.12 eV, and may move the onsets by as much.", "The remaining notes are on the crystal's structure and ground state.", "The crystal lies 6 meV per atom above another structure of this formula, one built by analogy with a form of Cs₃GaSe₃, in space group P2_1/c."]}, "run_times": {"this_property": ["HSE06 single point with band energies (14 atoms, 3×3×3 k-mesh, bands at 6 k-points): 32 s on 32 vCPUs (Intel Xeon).", "r²SCAN+rVV10 single point with independent-particle optics (14 atoms, 30 k-points, 185 bands, k·p interpolation between the k-points): 2.3 min on 4 vCPUs (Intel Xeon).", "r²SCAN+rVV10 single point with independent-particle optics (14 atoms, 30 k-points, 1 k-point for the optics, 31 empty bands): 69 s on 4 vCPUs (Intel Xeon).", "Together these used 31 vCPU-minutes."]}}